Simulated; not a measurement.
{"formula": "CdS", "space_group": "P6_3mc", "property": "relaxed structure and ground state", "method": {"name": "MS2", "program": "VASP 6.6.1", "in_general": "The crystal is relaxed with density functional theory in VASP, a plane-wave PAW code, using MS2, a meta-GGA functional, with spin. DFT starts from a learned potential's guess (PET-MAD or PET-OMat) where that lies near the starting structure, and from the starting structure too where the guess goes far. A few collinear magnetic orders are tried wherever a moment survives, and the relaxation keeps the starting symmetry unless such an order lowers it. All this is at 0 K, for perfectly ordered crystals, without zero-point energy, spin–orbit coupling, a Hubbard U or long-range dispersion forces. VASP gives the energies, forces and stresses, and our own optimiser moves the atoms and the cell, with the stress corrected for the finite cutoff. In our tests, runs on one structure settled in states up to 0.17 eV per atom apart, and volumes were up to 8% too small."}, "structure": {"cell": {"a": 4.157, "c": 6.749}, "sites": [["Cd", "2b", "1/3", "2/3", 0], ["S", "2b", "1/3", "2/3", 0.377]], "relaxed_in": "MS2", "starting_structure": "a measured one from the Crystallography Open Database", "before_relaxation": {"space_group": "P6_3mc", "cell": {"a": 4.15, "c": 6.737}, "sites": [["Cd", "2b", "1/3", "2/3", 0], ["S", "2b", "1/3", "2/3", 0.375]]}}, "values": {"volume_Å3_per_atom": 25.25, "density_g_per_cm3": 4.75, "formation_energy_eV_per_atom": -0.643, "band_gap_eV": 1.52, "least_direct_gap_eV": 1.52, "magnetic_order": "none"}, "measured": ["Measured at an unlisted temperature: a = 4.150 Å and c = 6.737 Å (Ulrich and Zachariasen, Zeitschrift für Kristallographie, 1925; COD 1011054). Cells that old were often given in kX units, and so may be 0.2% too short. The relaxed volume is 0.5% larger. In the measured cell, the relaxed fractional coordinates put every atom within 0.01 Å of its measured place."], "notes_on_the_results": {"notes": ["Relaxed CdS: space group P6_3mc, 4 atoms in the primitive cell, 25.25 Å³ per atom, 4.75 g/cm³", "Neighbours: Cd has 4 S at 2.54 Å [CdS₄ tetrahedron]. S has 4 Cd at 2.54 Å.", "Formation energy: −0.643 eV per atom, from hcp Cd (space group P6_3/mmc) and orthorhombic S₈ (space group Fddd).", "Magnetism: no moments survive from a start with parallel spins.", "Band gap (MS2): 1.52 eV, direct, at Γ."]}, "run_times": {"this_calculation": ["VASP, MS2 single point, 2 runs (4 atoms): 32 s (75 k-points, spin-polarised, light settings) and 64 s (245 k-points) on 4 vCPUs (AMD EPYC).", "The learned potential PET-OMat, finite-difference Hessian to precondition DFT's relaxation (4 atoms): 8 s on 4 vCPUs (Intel Xeon).", "VASP, MS2 relaxation (4 atoms, 75 k-points, 3 steps): 82 s on 4 vCPUs (AMD EPYC).", "VASP, MS2 single point with band energies (4 atoms, 144 k-points, bands at 67 k-points): 2.6 min on 4 vCPUs (AMD EPYC).", "Together these used 23 vCPU-minutes."]}}